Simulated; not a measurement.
{"formula": "MgNi3Zn4", "space_group": "P4/mmm", "property": "orbital make-up of the electronic states", "method": {"name": "r²SCAN, with Löwdin's projections of the states", "program": "our DFT code", "known_error": "In our tests on 61 crystals, our DFT code and VASP agreed within 0.05 eV on a centre and 1 point on a share nine times in ten, but another choice of orbitals often changes a share by 10 to 60% of itself, and typically moves a centre by 0.1 eV, or by 0.3 for an early metal's d and 0.7 for a metal's p."}, "notes": ["Our DFT code projects the states on free atoms' orbitals, made orthogonal by Löwdin's method, and our own script averages over energy, so counts and shares are approximate.", "A shell's centre is the mean energy of the middle 80% of its filled states, over all its element's atoms, and its marks are the means around their 10% and 90% points. Its count includes its share of the bonds, so a formally empty shell has one too.", "In our tests against measurement (in arXiv:1505.05245 and arXiv:2007.11150), r²SCAN put the d states of Zn and Cd 1.6 to 3.2 eV too high.", "Energies are from the Fermi level, and states are counted down to −12 eV, or −17 for Zn 3d. A shell may have gaps between its marks, so its centre is a mean and needn't be a level. Weight in a distant band can pull a mark far out, and the centre too.", "Densities of states are of both spins, and are converged to about 5%, except beside narrow peaks and in dips. Those at the Fermi level are averaged over about 0.1 eV, so beside a steep edge they take in its tail."], "caution": "Some of these results are doubtful; see the notes after them.", "structure": {"cell": {"a": 3.789, "c": 7.051}, "sites": [["Mg", "1a", 0, 0, 0], ["Ni", "1b", 0, 0, 0.5], ["Ni", "1c", 0.5, 0.5, 0], ["Ni", "1d", 0.5, 0.5, 0.5], ["Zn", "4i", 0, 0.5, 0.2714]], "relaxed_in": "r²SCAN", "starting_structure": "a calculated one from the Alexandria database"}, "values": {"filled_shells": {"Ni 3d": {"electrons_per_atom": 9.1, "centre_eV": -1.82, "lower_mark_eV": -3.2, "upper_mark_eV": -1.0}, "Zn 3d": {"electrons_per_atom": 10.0, "centre_eV": -7.63, "lower_mark_eV": -8.1, "upper_mark_eV": -7.1}}, "states_at_the_fermi_level_per_eV_per_atom": 0.42, "mean_states_per_eV_per_atom_in_ranges_from_the_fermi_level": {"−1.5 to 0 eV": 0.97, "−0.3 to 0 eV": 0.37, "0 to 0.3 eV": 0.45, "0 to 1.5 eV": 0.31}, "shares_at_the_fermi_level_percent": {"Ni 3d": 50, "Zn 3d": 1, "the rest": 48}, "states_at_the_fermi_level_per_eV_per_atom_of_its_element": {"Ni 3d": 0.56, "Zn 3d": 0.009}}, "ground_state": {"method": "r²SCAN", "program": "our DFT code", "energy_above_hull_meV_per_atom": 67, "magnetic_order": "none"}, "notes_on_the_results": {"notes": ["Within 1.5 eV of the Fermi level the density of states, per eV and atom and averaged over about 0.1 eV, is highest (2.38) at −1.30 eV. It stays above half of that from −2.53 to −1.02 eV, which reaches beyond those 1.5 eV. Within 1.5 eV of the Fermi level it is lowest (0.19) at the upper end of that range.", "The rest of the states lies in shells that aren't named, such as most elements' outer s, or in no orbital, as between the atoms. At the Fermi level it is so large that the named shells are a poor description. Most metals' empty p shells aren't projected on, so their neighbours' counts and shares take in part of that weight."]}, "run_times": {"this_property": ["Our DFT code, r²SCAN single point with density of states (8 atoms, 405 k-points, 2,890-point k-mesh for the density of states): 44 s on 4 vCPUs (Intel Xeon)."]}}